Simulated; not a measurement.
{"formula": "Zr3RuZn2", "space_group": "P4/mmm", "property": "relaxed structure and formation energy", "method": {"name": "r²SCAN", "program": "dft", "known_error": "On alloys and other crystals with few anions or none in our tests, it missed measured formation enthalpies by 0.05 eV per atom and volumes by 1.5% on average. Its competing phases and elements may have used any of our builds. Put on one zero, their energies agreed within 0.13 meV per atom in nine of ten, but about one magnetic run in fifty ended in another state."}, "notes": ["A learned potential took the relaxation's first steps, and DFT finished it. No distortion of lower symmetry was looked for, except any that an order of spins or orbitals brings, so the crystal may be unstable against one.", "The hull is built from a list of measured and predicted phases of these elements, in the same method. Most of those were relaxed by a learned potential and then loosely by DFT, which in a few left the potential's cell as it was.", "In our tests the cohesive energies of 22 transition metals missed by 0.4 eV per atom on average, and a compound carries its elements' errors in proportion.", "The states at the Fermi level are averaged over about 0.1 eV.", "A label such as Zr1 counts that element's sites, in the structure's order.", "The formation energy is relative to ω-Zr (lower in r²SCAN than its usual form), hcp Ru and hcp Zn.", "Our list of phases has no other structure of this formula, so none was compared."], "structure": {"cell": {"a": 3.297, "c": 9.931}, "sites": [["Zr", "1a", 0, 0, 0], ["Zr", "2g", 0, 0, 0.3386], ["Ru", "1d", 0.5, 0.5, 0.5], ["Zn", "2h", 0.5, 0.5, 0.1681]], "relaxed_in": "r²SCAN", "before_relaxation": {"source": "a calculated one from the Alexandria database", "space_group": "P4/mmm", "cell": {"a": 3.328, "c": 9.922}, "sites": [["Zr", "1a", 0, 0, 0], ["Zr", "2g", 0, 0, 0.3391], ["Ru", "1d", 0.5, 0.5, 0.5], ["Zn", "2h", 0.5, 0.5, 0.1679]]}}, "values": {"formation_energy_eV_per_atom": -0.436, "energy_above_hull_meV_per_atom": 19, "cohesive_energy_eV_per_atom": 4.82, "band_gap_eV": 0.0, "states_at_fermi_level_per_eV_per_atom": 0.26, "unenhanced_sommerfeld_coefficient_mJ_per_K2_per_mol_of_atoms": 0.61, "density_g_per_cm3": 7.78, "volume_Å3_per_atom": 17.99, "magnetic_order": "none", "dimensions_of_bonding": 3, "is_polar": false, "nearest_neighbours_Å": {"Zr–Ru": 2.83, "Zr–Zn": 2.87}, "neighbours": {"Zr1": "8 Zn at 2.87 Å and 6 Zr (4 at 3.30 and 2 at 3.36 Å)", "Zr2": "4 Ru at 2.83 Å, 4 Zn at 2.88 Å and 6 Zr (1 at 3.21, 4 at 3.30 and 1 at 3.36 Å)", "Ru": "8 Zr at 2.83 Å, 2 Zn at 3.30 Å and 4 Ru at 3.30 Å", "Zn": "8 Zr (4 at 2.87 and 4 at 2.88 Å), 1 Ru at 3.30 Å and 5 Zn (4 at 3.30 and 1 at 3.34 Å)"}, "lowest_mixture_of_other_formulas": [{"formula": "ZrZn", "space_group": "Pm-3m", "share_of_atoms": 0.667, "formation_energy_eV_per_atom": -0.322, "structure_is_from": "the Materials Project"}, {"formula": "ZrRu", "space_group": "Pm-3m", "share_of_atoms": 0.333, "formation_energy_eV_per_atom": -0.72, "structure_is_from": "the Materials Project"}], "energy_above_that_mixture_meV_per_atom": 19}, "notes_on_the_results": {"notes": ["No lower state came from starting with parallel or opposed spins. The first, coarse run had moments, which died in the relaxation.", "It has no gap, as the valence and conduction bands overlap, by at least 0.57 eV."]}, "run_times": {"relaxation_and_ground_state": ["The learned potential PET-MAD, first guess at the structure, which DFT may not use (6 atoms): 15 s on 4 vCPUs (AMD EPYC).", "r²SCAN single point, 10 runs: from 6 s (6 atoms, 288 k-points, light settings) to 26 s (12 atoms, 144 k-points, spin-polarised, light settings) on 4 vCPUs (AMD EPYC), summing to 2.2 min.", "r²SCAN relaxation, 3 runs (6 atoms): from 9 s (864 k-points, 4 steps) to 10 s (384 k-points, spin-polarised, 6 steps) on 16 vCPUs (AMD EPYC), summing to 29 s.", "r²SCAN single point with band energies, 3 runs (6 atoms, 392 k-points): from 9 s (bands at 17 k-points) to 14 s (bands at 205 k-points) on 4 vCPUs (AMD EPYC), summing to 34 s.", "r²SCAN single point with band energies (6 atoms, 392 k-points, bands at 590 k-points): 9 s on 16 vCPUs (AMD EPYC).", "Together these used 22 vCPU-minutes."]}}